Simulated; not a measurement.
{"series": "Loss of X from Sn(NEtMe)X3 as a radical, in the gas", "what_changes": "the ligand X", "about": "These values are gathered from the members' own records, and the series may have further members that aren't given here. A pair of members is compared in the methods that have both. The methods disagree on it if two put it in opposite orders, each by more than any stated margin, and it's otherwise too close to tell if one is within that margin. Signs are counted likewise. A percentage is null where the mean size is within the margin. Agreement between methods doesn't show that they're right.", "quantities": [{"quantity": "the reaction's enthalpy at 298 K, in kJ/mol", "methods_and_checks": ["Single points, in Gaussian bases, on PBE0-D3(BJ) structures, with shared vibrational and spin–orbit terms. CCSD(T) is in a triple-zeta basis, with MP2's correction to quadruple zeta. A member may never have been made. The check that follows covers only the members that are marked as within it. On 36 measured main-group bond enthalpies (nearly all to H, halogens or alkyls, and none of them to Ga or In), ωB97M-V is off by a mean of 10 kJ/mol (3.1%), and passes the marks that were set beforehand."], "members": [{"member": "SnH3(NEtMe) (X = H)", "note": "It's within the check.", "ωB97M-V": 298.1, "PBE0-D3(BJ)": 280.8, "r²SCAN-D4": 275.7, "ωB97M(2)": 300.3, "CCSD(T)": 300.8}, {"member": "SnMe3(NEtMe) (X = Me)", "note": "It's within the check.", "ωB97M-V": 280.2, "PBE0-D3(BJ)": 265.6, "r²SCAN-D4": 242.2, "ωB97M(2)": 283.2, "CCSD(T)": 278.8}, {"member": "SnCl3(NEtMe) (X = Cl)", "note": "It's within the check.", "ωB97M-V": 327.7, "PBE0-D3(BJ)": 317.6, "r²SCAN-D4": 309.9, "ωB97M(2)": 332.8, "CCSD(T)": 321.9}], "agreement": {"margin": 4.0, "all methods": {"on_each_member's_sign": {"agree": 3, "disagree": 0}, "on_each_pair's_order": {"agree": 3, "disagree": 0}}, "PBE0-D3(BJ) against ωB97M-V": {"on_each_member's_sign": {"agree": 3, "disagree": 0}, "on_each_pair's_order": {"agree": 3, "disagree": 0}, "mean_difference": -14.0, "mean_absolute_difference_as_percent_of_the_mean_size": 4.6, "mean_absolute_difference_in_changes_between_members_as_percent_of_their_mean_size": 15.2}, "r²SCAN-D4 against ωB97M-V": {"on_each_member's_sign": {"agree": 3, "disagree": 0}, "on_each_pair's_order": {"agree": 3, "disagree": 0}, "mean_difference": -26.1, "mean_absolute_difference_as_percent_of_the_mean_size": 8.6, "mean_absolute_difference_in_changes_between_members_as_percent_of_their_mean_size": 42.5}, "ωB97M(2) against ωB97M-V": {"on_each_member's_sign": {"agree": 3, "disagree": 0}, "on_each_pair's_order": {"agree": 3, "disagree": 0}, "mean_difference": 3.43, "mean_absolute_difference_as_percent_of_the_mean_size": 1.1, "mean_absolute_difference_in_changes_between_members_as_percent_of_their_mean_size": 6.1}, "CCSD(T) against ωB97M-V": {"on_each_member's_sign": {"agree": 3, "disagree": 0}, "on_each_pair's_order": {"agree": 3, "disagree": 0}, "mean_difference": -1.5, "mean_absolute_difference_as_percent_of_the_mean_size": 1.1, "mean_absolute_difference_in_changes_between_members_as_percent_of_their_mean_size": 17.9}}}, {"quantity": "the length of the bond that breaks, in Å", "methods_and_checks": ["Relaxed in PBE0-D3(BJ), in the DFT code. On 33 measured gas-phase bond lengths, PBE0-D3(BJ) is off by a mean of 0.009 Å (0.5%), and passes the marks that were set beforehand."], "members": [{"member": "SnH3(NEtMe) (X = H)", "PBE0-D3(BJ)": 1.721}, {"member": "SnMe3(NEtMe) (X = Me)", "PBE0-D3(BJ)": 2.152}, {"member": "SnCl3(NEtMe) (X = Cl)", "PBE0-D3(BJ)": 2.322}]}]}